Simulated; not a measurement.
{"material": "amorphous Al₃₈La₃₄Hf₂₈ oxynitride with 9% N", "family": "amorphous high-κ oxides", "design": {"base": "La", "second": "Hf", "second_percent": 28, "third": "Al", "third_percent": 38, "fourth": null, "fourth_percent": 0, "nitrogen": 9}, "nominal_atomic_percent": {"Al": 14.79, "Hf": 10.9, "La": 13.23, "N": 5.5, "O": 55.58}, "method": "One cell of this glass, which learned potentials quenched from the melt and DFT then relaxed. One cell's values scatter about the glass's. Springs kept the hot anions from pairing. So fast a quench leaves more disorder than a real glass has, and the composition may really crystallise or unmix. VASP then calculated the cells in r²SCAN+rVV10 at one k-point, without spin. A cell counts as relaxed if no force is over 0.15 eV/Å. A learned potential proposes how the ions follow a strain or a field, and directions in which it slides are pinned. That can leave one cell's modulus a fifth too high. The moduli are Voigt's averages, an upper bound. Neighbours are counted within 1.32 times the cation's usual distance to its three nearest anions, and their means are over the cations. The mean bond length averages each kind of bond's median. The formation energy is from the elements' crystals and molecules, whose runs had their own cutoff and k-meshes, with no correction. The electrons' responses are plain r²SCAN's. The spectrum is of independent electrons on a finer mesh, with the empty bands raised by HSE06's shift. Tauc's line is fitted where α is 30,000 to 200,000 per cm, and no gap is given where it ends well below the cells' lowest transitions. The index is at 633 nm, from ε∞ in a finite field, with that spectrum's dispersion.", "check_against_measurements": {"summary": "Against measurements on dense films and bulk glasses of oxides and oxynitrides, this method's mean error, and its root-mean-square error in a change, were: density 1% low and 5% (45 cases); Young's modulus 18% low and 21% (29 cases); index 1% high and 3% (34 cases); dielectric constant κ 3% low and 37% (76 cases); Tauc gap 13% low and 23% (31 cases, and 1 with no value). Over amorphous materials of all sorts, they were 1% high and 2% for 50 bond lengths, and 1% high and 13% for 53 coordination numbers. No formation energy or thermal conductivity was compared.", "properties": {"density": {"bar": "met", "least_change_taken_as_resolved": "12%"}, "Young's modulus": {"bar": "missed, with an error in a change of 21% (23% among films), against a bar of 11% and 64% for predicting no change", "least_change_taken_as_resolved": "26%"}, "refractive index": {"bar": "missed, with an error in a change of 4.1% among films, against a bar of 3.5% and 19% for predicting no change", "least_change_taken_as_resolved": "7%"}, "dielectric constant κ": {"bar": "missed, with an error in a change of 37% (45% among films), against a bar of 15% and 90% for predicting no change", "least_change_taken_as_resolved": "57%"}, "Tauc gap": {"bar": "missed, with an error in a change of 23%, against a bar of 9% and 39% for predicting no change", "least_change_taken_as_resolved": "26%"}, "mean bond length": {"bar": "missed, with an error in a change of 2.7% among films, against a bar of 2% and 22% for predicting no change", "least_change_taken_as_resolved": "4%"}, "mean coordination number": {"bar": "missed, with an error in a change of 13% (15% among films), against a bar of 10% and 69% for predicting no change", "least_change_taken_as_resolved": "17%"}}}, "known_limit": "In the comparison with measurements, five of nine films with much La or Zr had a calculated κ of 1.6 to 1.8 times the measured one, though two of LaLuO₃ had a third too little. So a rise in κ that comes from adding either may not be real.", "atoms_in_the_cell": {"Al": 14, "Hf": 10, "La": 13, "N": 5, "O": 53}, "density_g_per_cm3": 5.983, "youngs_modulus_gpa": 108.058, "mean_coordination": 5.541, "mean_bond_length_angstrom": 2.182, "formation_energy_ev_per_atom": -3.38, "static_dielectric_constant": 15.245, "refractive_index": 1.95, "tauc_gap_ev": 4.85, "bulk_modulus_gpa": 94.261, "shear_modulus_gpa": 41.277, "electronic_dielectric_constant": 3.692, "hse06_gap_between_levels_at_gamma_ev": 4.394, "failures": [], "structure_from_the_learned_potential": {"cubic_cell_side_angstrom": 11.079, "positions_angstrom": {"Al": [[7.007, 0.685, 2.132], [9.124, 3.854, 8.491], [2.786, 7.836, 9.861], [6.862, 6.04, 8.653], [2.199, 0.567, 3.009], [2.426, 10.343, 0.319], [0.796, 7.192, 7.511], [5.729, 3.149, 1.604], [6.56, 8.163, 6.154], [2.958, 3.571, 1.965], [6.855, 3.062, 4.326], [2.851, 6.787, 1.895], [9.53, 9.429, 6.817], [1.276, 1.965, 10.595]], "Hf": [[6.312, 2.733, 8.172], [1.151, 3.826, 7.405], [1.773, 5.97, 4.4], [10.249, 10.835, 1.246], [10.469, 1.517, 6.279], [4.006, 6.449, 6.834], [4.605, 0.236, 9.332], [8.863, 2.751, 0.124], [7.948, 8.851, 3.519], [10.614, 8.682, 10.203]], "La": [[1.562, 10.688, 7.92], [7.102, 0.256, 5.832], [8.139, 10.964, 9.249], [0.291, 9.148, 4.3], [0.609, 5.066, 10.925], [3.756, 3.136, 5.216], [8.452, 5.908, 0.839], [4.131, 9.285, 3.751], [0.128, 3.093, 3.114], [5.962, 8.522, 0.438], [9.267, 5.664, 5.724], [5.856, 5.959, 3.704], [3.782, 4.454, 9.734]], "N": [[8.02, 2.495, 9.249], [0.707, 9.811, 0.258], [2.197, 5.152, 2.527], [5.366, 3.62, 3.392], [10.224, 3.41, 7.133]], "O": [[9.079, 9.61, 5.039], [6.362, 9.495, 4.754], [10.954, 6.484, 4.275], [1.651, 2.975, 0.897], [7.199, 1.415, 3.747], [9.675, 4.328, 10.084], [8.257, 5.279, 7.897], [9.722, 9.395, 2.581], [7.868, 4.487, 4.315], [6.261, 2.737, 6.066], [6.046, 6.887, 7.353], [2.65, 2.281, 3.23], [9.063, 9.642, 11.019], [6.79, 10.01, 2.245], [5.812, 4.62, 8.774], [2.428, 6.789, 0.164], [7.584, 7.253, 4.954], [7.356, 7.341, 2.241], [0.496, 0.623, 2.552], [4.29, 3.863, 0.86], [1.519, 3.243, 9.378], [10.652, 1.476, 10.849], [10.096, 9.712, 8.543], [0.056, 10.503, 6.232], [3.27, 4.449, 7.327], [3.554, 9.298, 10.49], [5.753, 1.456, 1.266], [10.447, 7.82, 6.704], [2.1, 7.128, 6.29], [2.391, 10.628, 4.429], [1.342, 4.16, 5.282], [9.968, 1.939, 4.504], [4.795, 7.788, 5.493], [4.525, 7.371, 2.069], [1.316, 8.24, 8.894], [3.735, 10.497, 7.821], [0.674, 5.636, 8.278], [7.679, 9.19, 7.192], [2.216, 7.781, 3.296], [8.549, 1.028, 1.255], [3.711, 6.794, 8.834], [3.134, 10.697, 1.861], [2.475, 0.667, 10.24], [8.94, 0.571, 7.103], [4.626, 2.283, 9.197], [6.091, 10.33, 10.206], [10.34, 6.907, 11.046], [7.267, 3.805, 0.92], [9.988, 4.001, 1.435], [6.169, 0.681, 8.005], [7.024, 6.797, 10.236], [1.385, 1.793, 6.896], [3.86, 5.432, 5.008]]}}, "structure_relaxed_by_dft": {"cubic_cell_side_angstrom": 11.069, "positions_angstrom": {"Al": [[6.962, 0.678, 2.095], [9.1, 3.845, 8.497], [2.793, 7.809, 9.846], [6.839, 6.03, 8.637], [2.224, 0.559, 3.011], [2.439, 10.311, 0.315], [0.8, 7.193, 7.518], [5.738, 3.171, 1.589], [6.557, 8.164, 6.158], [3.026, 3.589, 1.992], [6.789, 3.053, 4.321], [2.839, 6.765, 1.882], [9.534, 9.426, 6.821], [1.312, 1.951, 10.593]], "Hf": [[6.293, 2.718, 8.17], [1.14, 3.82, 7.4], [1.757, 5.998, 4.394], [10.245, 10.831, 1.247], [10.478, 1.52, 6.246], [3.995, 6.433, 6.819], [4.609, 0.218, 9.326], [8.864, 2.754, 0.149], [7.928, 8.851, 3.522], [10.628, 8.68, 10.194]], "La": [[1.569, 10.677, 7.882], [7.135, 0.273, 5.819], [8.137, 10.948, 9.243], [0.279, 9.154, 4.252], [0.616, 5.045, 10.919], [3.713, 3.132, 5.227], [8.465, 5.918, 0.826], [4.148, 9.263, 3.732], [0.168, 3.079, 3.1], [5.957, 8.501, 0.441], [9.257, 5.656, 5.708], [5.836, 5.958, 3.702], [3.761, 4.419, 9.723]], "N": [[8.004, 2.48, 9.263], [0.716, 9.788, 0.294], [2.188, 5.14, 2.535], [5.292, 3.602, 3.378], [10.207, 3.383, 7.144]], "O": [[9.062, 9.607, 5.045], [6.345, 9.5, 4.791], [10.925, 6.573, 4.271], [1.759, 2.974, 0.87], [7.129, 1.415, 3.714], [9.646, 4.334, 10.086], [8.24, 5.269, 7.886], [9.682, 9.407, 2.585], [7.793, 4.487, 4.339], [6.207, 2.719, 6.06], [6.029, 6.894, 7.346], [2.638, 2.277, 3.232], [9.076, 9.634, 11.013], [6.723, 9.998, 2.264], [5.787, 4.611, 8.742], [2.425, 6.756, 0.151], [7.584, 7.258, 4.954], [7.353, 7.338, 2.243], [0.507, 0.569, 2.602], [4.337, 3.963, 0.864], [1.499, 3.208, 9.352], [10.674, 1.491, 10.905], [10.132, 9.739, 8.538], [0.071, 10.483, 6.197], [3.25, 4.432, 7.301], [3.571, 9.255, 10.499], [5.734, 1.487, 1.213], [10.418, 7.8, 6.742], [2.097, 7.146, 6.289], [2.461, 10.63, 4.435], [1.257, 4.207, 5.267], [9.914, 1.988, 4.494], [4.809, 7.735, 5.448], [4.511, 7.354, 2.056], [1.329, 8.241, 8.897], [3.732, 10.42, 7.833], [0.698, 5.626, 8.276], [7.687, 9.184, 7.21], [2.21, 7.778, 3.272], [8.517, 1.008, 1.234], [3.704, 6.764, 8.816], [3.153, 10.704, 1.846], [2.487, 0.638, 10.209], [8.972, 0.555, 7.088], [4.62, 2.266, 9.207], [6.091, 10.34, 10.234], [10.361, 6.901, 11.037], [7.298, 3.806, 0.969], [10.017, 4.021, 1.438], [6.155, 0.669, 7.985], [7.009, 6.781, 10.224], [1.414, 1.81, 6.817], [3.813, 5.426, 4.993]]}}, "run_times": ["melt and quench on the learned potential PET-MAD-S 1.6 (with VASP's single points, to correct its pressure), 6 runs (95 to 100 atoms): 5,133 to 10,401 s each on 4 vCPUs (AMD EPYC).", "r²SCAN+rVV10 relaxation in VASP, 6 runs (95 to 100 atoms): 420 to 2,813 s each on 16 vCPUs (AMD EPYC, Intel Xeon).", "r²SCAN response to a field in VASP, 4 runs (95 to 100 atoms): 1,143 to 2,051 s each on 16 vCPUs (AMD EPYC, Intel Xeon).", "r²SCAN+rVV10 force constants in VASP, 4 runs (95 to 100 atoms): 500 to 1,472 s each on 16 vCPUs (AMD EPYC, Intel Xeon).", "r²SCAN+rVV10 elastic constants in VASP, 6 runs (95 to 100 atoms): 994 to 2,396 s each on 16 vCPUs (AMD EPYC, Intel Xeon).", "HSE06 levels in VASP, 4 runs (95 to 100 atoms): 212 to 767 s each on 16 vCPUs (AMD EPYC).", "r²SCAN optical spectrum in VASP, 4 runs (95 to 100 atoms): 521 to 860 s each on 16 vCPUs (Intel Xeon)."]}